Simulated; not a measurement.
{"material": "amorphous SiO₂/largely crystalline HfO₂ with an oxide layer of 75% P and 25% Pr", "family": "dipole layers between amorphous silica and largely crystalline hafnia", "design": {"dopant": "P", "codopant": "Pr", "share": 25}, "added_cations_1e14_per_cm2": {"P": 5.44, "Pr": 1.81}, "method": "Learned potentials made this structure. NEP89 quenched the two films, and PET-MAD relaxed them, and then, with every mass set to 25 u, melted the middle of the stack at 5000 K, held it at 3200 K for 4.5 ps, cooled it to 1400 K in 9 ps and then to 100 K, and relaxed it. r²SCAN in our DFT code at 500 eV (PAW, Γ point, dipole correction) then relaxed it for up to 12 steps, towards 0.12 eV/Å. Atoms tagged 0 stayed where the potentials put them, and those tagged 2 moved as one body. The undoped stacks' and crystalline oxides' values were calculated beforehand in our DFT code, with the same PAW files. A threshold shift is the vacuum step of a blank, which is the same stack with a layer of HfO₂, less this stack's. The learned potential is poor for open 4f shells, so it melted La in place of Pr, and only the DFT relaxation tells the two apart. There Pr is trivalent, with its 4f electrons held in the core, so their levels are left out of the gap. In trials with P alone, no chain of bonds joined the silica to the hafnia in 3 of 16 cells. The shift of such a cell is that of two separate faces with the oxide between them, and not of a bonded gate stack.", "check_against_measurements": "This method missed its check: for six elements, differences between mean shifts were 0.32 V off, where 0.25 was allowed and predicting no change gives 0.44. That supports a large change's direction, and not its size. The other quantities are unchecked. No measured shift was compared for P. No measured shift was compared for Pr.", "limits": "There is no silicon channel, gate metal or fixed charge, and the layer was put at the interface by hand. The potentials have no explicit long-range electrostatics. PET-MAD's energies favour large dipoles more than r²SCAN's do, so it probably exaggerates differences between layers. The slab's free faces can set its gap. The melt's height is fixed by an assumed volume for each oxide, which the added thickness mostly repeats.", "note": "This is one small glass. Its step scatters from glass to glass by 0.6 to 1.2 V, depending on the layer, so only the mean of many is a prediction. A state's shares are as our DFT code divides it among the atoms, and another division would give other shares.", "caution": "Some of these results are doubtful; see the notes after them.", "zero_of_the_shifts": "The blank only adds HfO₂ to HfO₂, which should shift nothing, yet its vacuum step lies 0.26 ± 0.05 V from that of the stack with no layer, for an unknown cause. So the zero of these shifts is unsure by about that much, and those from the blank were mostly more negative than the measured ones.", "threshold_shift_of_all_cells_V": {"mean": -0.481, "standard_error": 0.098, "cells": 127, "mean_from_the_stack_with_no_layer": -0.208}, "r2SCAN": {"vacuum_step_hafnia_less_silica_eV": -0.936, "slab_gap_eV": 4.206, "highest_filled_state_shares": {"Si": 0.0, "O": 0.95, "Hf": 0.05, "P": 0.0, "Pr": 0.0}, "lowest_empty_state_shares": {"Si": 0.0, "O": 0.4, "Hf": 0.58, "P": 0.0, "Pr": 0.01}, "threshold_shift_V": -0.608, "largest_force_left_eV_per_angstrom": 0.065, "dopants": {"P": {"effective_coordination_number": 3.93, "oxygen_bond_angstrom": 1.539, "share_of_its_oxygens_on_Si": 0.0, "share_of_its_oxygens_on_Hf": 0.78}, "Pr": {"effective_coordination_number": 5.24, "oxygen_bond_angstrom": 2.413, "share_of_its_oxygens_on_Si": 0.17, "share_of_its_oxygens_on_Hf": 0.58}}, "Si_O_Si_bridges": 48, "oxygens_on_one_Si": 0, "O_O_bonds": 0}, "structure_from_the_learned_potentials": {"cell_angstrom": [10.5, 10.5, 30.0], "elements": "Si O Si Si Si O O O O Si O O Si O O O O O Si O O Si O O Si Si O Si O Si O O O O Si O O Si O Si O O O Si Si O Si Si Si O Si O O O Si O O O O O O O O Si O O O O O Si O O Hf O Hf O O O O O O Hf O O O Hf Hf O Hf O O Hf Hf Hf O O Hf O Hf O O Hf Hf Hf O Hf O O O Hf O O Hf Hf Hf O O O O O O Hf O O Hf O O O O O O O O O O Hf O O Hf Hf O O O O O O O O O O O O P P O Pr O O O P O O O O O P P O P Pr", "tags": "00001001110001000001110011011001110110111000011011000011100110111100100022121212221221212222211121112112212222112212212112211122222111111211111111111111111111111111111111", "positions_angstrom": [[8.664, 9.329, 6.189], [10.185, 8.838, 6.129], [7.684, 6.596, 6.042], [7.259, 2.282, 8.468], [7.871, 8.828, 11.574], [2.057, 10.131, 6.11], [5.978, 1.662, 7.675], [2.691, 5.505, 11.248], [4.396, 7.35, 11.92], [2.796, 2.38, 9.027], [9.453, 3.037, 5.196], [3.985, 9.291, 7.586], [4.941, 5.082, 6.216], [10.125, 10.415, 9.388], [10.035, 4.465, 7.445], [1.264, 8.725, 8.174], [8.048, 9.364, 7.71], [1.68, 3.224, 8.242], [7.469, 8.053, 8.509], [3.551, 9.578, 12.635], [3.582, 7.291, 9.433], [2.029, 9.906, 12.136], [6.226, 5.941, 5.699], [8.746, 0.332, 5.579], [5.271, 4.348, 9.123], [3.946, 6.356, 10.72], [8.416, 2.32, 7.353], [9.142, 0.766, 10.381], [4.162, 3.188, 9.266], [5.539, 1.998, 6.129], [4.389, 0.881, 5.858], [0.373, 6.153, 12.278], [0.102, 7.996, 10.427], [7.852, 1.393, 9.665], [3.386, 0.126, 6.9], [2.199, 2.015, 10.469], [0.521, 4.91, 9.915], [2.026, 5.938, 6.063], [8.582, 10.276, 11.52], [4.845, 8.935, 11.79], [6.76, 3.709, 9.055], [6.88, 1.986, 5.206], [7.811, 8.13, 5.441], [4.512, 8.522, 8.887], [0.859, 4.606, 8.359], [10.065, 1.899, 11.067], [1.076, 2.104, 11.611], [1.22, 8.806, 6.553], [1.16, 5.028, 11.408], [5.163, 5.349, 10.386], [9.922, 4.499, 5.816], [8.8, 5.603, 5.42], [1.813, 5.718, 7.664], [5.887, 7.891, 8.368], [10.468, 7.689, 12.013], [1.1, 3.614, 12.204], [6.403, 8.961, 12.235], [4.932, 5.23, 7.819], [3.539, 5.602, 5.597], [1.931, 9.762, 10.529], [1.462, 0.852, 12.608], [0.9, 5.006, 5.3], [4.777, 9.425, 10.233], [0.718, 9.236, 9.578], [7.806, 8.161, 10.084], [4.595, 4.879, 16.054], [4.967, 3.49, 5.905], [1.839, 7.519, 5.81], [8.931, 7.937, 12.456], [8.409, 1.913, 5.782], [7.998, 6.759, 7.657], [3.024, 1.074, 8.143], [6.258, 5.253, 23.278], [7.369, 3.503, 22.988], [2.859, 9.054, 18.239], [10.09, 0.001, 22.79], [4.82, 2.995, 14.386], [7.7, 1.754, 24.802], [6.481, 6.795, 16.414], [4.891, 1.751, 24.754], [10.09, 3.496, 22.786], [3.593, 0.0, 24.377], [10.283, 3.583, 18.751], [2.121, 10.5, 22.985], [7.371, 0.006, 22.989], [4.726, 6.972, 20.599], [1.006, 1.75, 23.267], [7.66, 4.273, 17.254], [1.008, 8.751, 23.27], [2.449, 8.752, 24.8], [2.448, 1.753, 24.793], [8.845, 3.501, 24.375], [1.007, 5.249, 23.268], [9.735, 3.642, 20.693], [3.567, 8.297, 19.846], [8.166, 1.231, 17.007], [6.258, 8.755, 23.276], [6.362, 1.087, 18.809], [2.255, 5.173, 19.339], [1.254, 7.056, 18.954], [4.842, 0.004, 22.794], [7.65, 7.145, 20.489], [5.962, 5.269, 17.671], [8.845, 0.003, 24.377], [7.702, 5.252, 24.804], [9.219, 3.153, 17.162], [10.143, 1.752, 24.747], [4.892, 5.252, 24.753], [2.12, 7.001, 22.986], [6.255, 1.754, 23.277], [5.369, 1.155, 12.723], [6.648, 1.415, 15.007], [3.594, 7.0, 24.378], [3.591, 3.501, 24.377], [10.406, 7.759, 17.467], [10.088, 7.0, 22.786], [4.891, 8.75, 24.75], [9.02, 8.601, 20.922], [2.448, 5.25, 24.799], [9.191, 0.073, 18.978], [1.382, 10.226, 19.025], [8.847, 7.001, 24.378], [7.701, 8.757, 24.804], [3.892, 0.169, 17.723], [10.417, 10.319, 20.594], [6.034, 5.324, 21.21], [4.84, 7.001, 22.793], [10.143, 5.249, 24.743], [4.84, 3.501, 22.795], [2.12, 3.502, 22.982], [10.143, 8.746, 24.746], [4.225, 7.881, 16.907], [4.222, 5.465, 18.902], [6.174, 8.336, 21.162], [0.335, 1.778, 21.033], [5.801, 0.726, 16.805], [3.341, 5.473, 21.14], [7.37, 7.004, 22.994], [10.473, 7.066, 20.626], [4.587, 3.897, 20.761], [1.018, 8.721, 21.188], [1.657, 8.445, 16.63], [5.852, 2.052, 21.066], [0.066, 3.837, 15.81], [1.804, 5.6, 14.93], [8.108, 2.503, 20.045], [1.74, 4.892, 17.352], [4.974, 2.653, 16.933], [0.818, 5.122, 20.928], [6.308, 9.277, 16.6], [2.922, 3.252, 19.669], [5.155, 8.036, 14.672], [9.337, 0.312, 17.477], [0.928, 5.098, 16.054], [5.97, 3.542, 19.207], [2.257, 1.863, 17.906], [2.787, 2.998, 15.864], [10.324, 6.192, 16.31], [9.199, 7.212, 18.935], [5.343, 1.424, 14.163], [9.445, 9.46, 16.779], [0.003, 1.277, 17.131], [6.331, 6.747, 19.059], [4.446, 0.58, 15.122], [1.097, 8.669, 12.801], [5.593, 8.005, 16.137], [4.234, 3.412, 15.792], [8.828, 5.504, 20.86], [6.634, 2.228, 19.745], [2.885, 7.701, 14.767]]}, "structure_after_r2SCAN": {"cell_angstrom": [10.5, 10.5, 30.0], "elements": "Si O Si Si Si O O O O Si O O Si O O O O O Si O O Si O O Si Si O Si O Si O O O O Si O O Si O Si O O O Si Si O Si Si Si O Si O O O Si O O O O O O O O Si O O O O O Si O O Hf O Hf O O O O O O Hf O O O Hf Hf O Hf O O Hf Hf Hf O O Hf O Hf O O Hf Hf Hf O Hf O O O Hf O O Hf Hf Hf O O O O O O Hf O O Hf O O O O O O O O O O Hf O O Hf Hf O O O O O O O O O O O O P P O Pr O O O P O O O O O P P O P Pr", "tags": "00001001110001000001110011011001110110111000011011000011100110111100100022121212221221212222211121112112212222112212212112211122222111111211111111111111111111111111111111", "positions_angstrom": [[8.664, 9.329, 6.189], [10.185, 8.838, 6.129], [7.684, 6.596, 6.042], [7.259, 2.282, 8.468], [7.904, 8.865, 11.541], [2.057, 10.131, 6.11], [5.978, 1.662, 7.675], [2.664, 5.592, 11.283], [4.43, 7.403, 11.904], [2.798, 2.379, 9.029], [9.453, 3.037, 5.196], [3.985, 9.291, 7.586], [4.941, 5.082, 6.216], [10.142, 10.443, 9.33], [10.035, 4.465, 7.445], [1.264, 8.725, 8.174], [8.048, 9.364, 7.71], [1.68, 3.224, 8.242], [7.469, 8.053, 8.509], [3.531, 9.566, 12.639], [3.579, 7.297, 9.428], [2.001, 9.885, 12.147], [6.226, 5.941, 5.699], [8.746, 0.332, 5.579], [5.265, 4.352, 9.129], [3.943, 6.385, 10.726], [8.416, 2.32, 7.353], [9.178, 0.789, 10.344], [4.159, 3.193, 9.258], [5.539, 1.998, 6.129], [4.389, 0.881, 5.858], [0.258, 6.125, 12.214], [0.069, 8.018, 10.412], [7.86, 1.4, 9.662], [3.386, 0.126, 6.9], [2.227, 2.001, 10.472], [0.543, 4.901, 9.912], [2.026, 5.938, 6.063], [8.669, 10.283, 11.486], [4.856, 9.026, 11.766], [6.755, 3.714, 9.043], [6.88, 1.986, 5.206], [7.811, 8.13, 5.441], [4.512, 8.522, 8.887], [0.859, 4.606, 8.359], [10.097, 1.928, 11.016], [1.096, 2.102, 11.604], [1.22, 8.806, 6.553], [1.149, 5.036, 11.42], [5.14, 5.354, 10.393], [9.922, 4.499, 5.816], [8.8, 5.603, 5.42], [1.813, 5.718, 7.664], [5.887, 7.891, 8.368], [10.438, 7.681, 11.999], [1.134, 3.61, 12.194], [6.427, 9.084, 12.121], [4.932, 5.23, 7.819], [3.539, 5.602, 5.597], [1.914, 9.766, 10.536], [1.442, 0.841, 12.608], [0.9, 5.006, 5.3], [4.738, 9.462, 10.2], [0.711, 9.246, 9.573], [7.825, 8.165, 10.069], [4.76, 5.197, 15.435], [4.967, 3.49, 5.905], [1.839, 7.519, 5.81], [8.909, 7.958, 12.458], [8.409, 1.913, 5.782], [7.998, 6.759, 7.657], [3.024, 1.074, 8.143], [6.698, 5.464, 22.78], [7.809, 3.714, 22.49], [3.235, 9.234, 17.792], [10.531, 0.211, 22.292], [4.883, 3.169, 13.884], [8.14, 1.965, 24.304], [6.861, 7.021, 15.948], [5.331, 1.961, 24.256], [10.53, 3.707, 22.288], [4.033, 0.211, 23.879], [10.895, 3.938, 18.325], [2.561, 10.71, 22.487], [7.811, 0.216, 22.49], [5.099, 7.214, 20.09], [1.446, 1.961, 22.769], [8.013, 4.57, 16.853], [1.448, 8.961, 22.772], [2.889, 8.962, 24.301], [2.888, 1.964, 24.295], [9.285, 3.711, 23.877], [1.448, 5.46, 22.77], [10.183, 3.893, 20.222], [3.961, 8.609, 19.444], [8.438, 1.406, 16.469], [6.698, 8.965, 22.778], [6.665, 1.396, 18.277], [2.558, 5.342, 18.776], [1.668, 7.304, 18.506], [5.282, 0.214, 22.296], [8.035, 7.308, 19.942], [6.24, 5.478, 17.141], [9.285, 0.213, 23.879], [8.142, 5.462, 24.306], [9.499, 3.376, 16.946], [10.583, 1.962, 24.248], [5.332, 5.462, 24.254], [2.56, 7.211, 22.488], [6.695, 1.964, 22.779], [5.241, 1.19, 12.304], [6.77, 1.562, 14.403], [4.034, 7.21, 23.88], [4.031, 3.711, 23.879], [10.797, 7.968, 16.948], [10.528, 7.21, 22.288], [5.332, 8.961, 24.251], [9.402, 8.792, 20.414], [2.888, 5.461, 24.3], [9.401, 0.266, 18.526], [1.644, 10.338, 18.501], [9.288, 7.211, 23.88], [8.142, 8.967, 24.305], [4.202, 0.414, 17.328], [10.715, 10.482, 20.098], [6.42, 5.545, 20.711], [5.28, 7.212, 22.295], [10.583, 5.459, 24.245], [5.28, 3.711, 22.296], [2.56, 3.713, 22.483], [10.584, 8.956, 24.248], [4.638, 8.031, 16.586], [4.51, 5.696, 18.352], [6.6, 8.52, 20.653], [0.662, 1.97, 20.466], [6.066, 0.98, 16.31], [3.719, 5.701, 20.607], [7.81, 7.215, 22.495], [10.88, 7.288, 20.144], [4.939, 4.149, 20.293], [1.392, 8.947, 20.702], [2.072, 8.568, 16.168], [6.517, 2.347, 20.566], [0.248, 4.053, 15.514], [1.978, 5.528, 14.287], [8.567, 2.903, 19.109], [2.038, 5.37, 16.757], [5.511, 3.081, 16.355], [1.223, 5.339, 20.476], [6.638, 9.531, 16.204], [3.296, 3.46, 19.192], [5.459, 8.27, 14.321], [9.588, 0.517, 17.03], [1.13, 5.312, 15.512], [6.272, 3.827, 18.704], [2.453, 1.977, 17.623], [3.114, 3.191, 15.691], [10.617, 6.513, 15.638], [9.615, 7.382, 18.437], [5.384, 1.583, 13.712], [9.822, 9.683, 16.327], [0.246, 1.534, 16.812], [6.669, 6.918, 18.552], [4.565, 0.839, 14.806], [1.096, 8.624, 12.767], [5.959, 8.237, 15.751], [4.495, 3.674, 15.338], [9.222, 5.694, 20.389], [7.046, 2.552, 19.148], [3.303, 7.47, 14.503]]}, "notes_on_the_results": {"known_limit": "Where our DFT code holds a lanthanide's 4f shell in the core, it uses pslibrary's PAW files with an added f projector. That projector was set by agreement with VASP, so a repeat in VASP isn't wholly independent. "}, "run_times": ["melt and quench of 2 cells with the learned potential PET-MAD, 64 runs (170 atoms): 2,153 to 7,219 s each on 4 vCPUs (AMD EPYC, Intel Xeon).", "r²SCAN relaxation in our DFT code, 128 runs (170 atoms): 154 to 1,458 s each on 16 vCPUs (AMD EPYC, Intel Xeon).", "HSE06 single point in our DFT code, 4 runs (170 atoms): 589 to 889 s each on 16 vCPUs (AMD EPYC, Intel Xeon)."]}